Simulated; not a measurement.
{"formula": "ZrGe", "space_group": "Pnma", "property": "relaxed structure and formation energy", "method": {"name": "r²SCAN", "program": "dft", "known_error": "On alloys and other crystals with few anions or none in our tests, it missed measured formation enthalpies by 0.05 eV per atom and volumes by 1.5% on average."}, "notes": ["A learned potential took the relaxation's first steps, and DFT finished it. No distortion of lower symmetry was looked for, except any that an order of spins or orbitals brings, so the crystal may be unstable against one.", "The hull is built from a list of measured and predicted phases of these elements, in the same method. Most of those were relaxed by a learned potential and then loosely by DFT, which in a few left the potential's cell as it was.", "In our tests the cohesive energies of 22 transition metals missed by 0.4 eV per atom on average, and a compound carries its elements' errors in proportion.", "The states at the Fermi level are averaged over about 0.1 eV.", "The formation energy is relative to ω-Zr (lower in r²SCAN than its usual form) and diamond Ge."], "values": {"formation_energy_eV_per_atom": -0.875, "energy_above_hull_meV_per_atom": 0, "cohesive_energy_eV_per_atom": 5.66, "band_gap_eV": 0.0, "states_at_fermi_level_per_eV_per_atom": 0.17, "unenhanced_sommerfeld_coefficient_mJ_per_K2_per_mol_of_atoms": 0.41, "density_g_per_cm3": 7.23, "volume_Å3_per_atom": 18.8, "magnetic_order": "none", "dimensions_of_bonding": 3, "is_polar": false, "nearest_neighbours_Å": {"Ge–Ge": 2.65, "Zr–Ge": 2.75}, "neighbours": {"Zr": "7 Ge at 2.75 to 3.05 Å and 6 Zr at 3.49 Å", "Ge": "2 Ge at 2.65 Å and 7 Zr at 2.75 to 3.05 Å"}, "lowest_mixture_of_other_formulas": [{"formula": "Zr5Ge4", "space_group": "P4_12_12", "share_of_atoms": 0.75, "formation_energy_eV_per_atom": -0.921, "structure_is_from": "the Materials Project"}, {"formula": "ZrGe2", "space_group": "Cmcm", "share_of_atoms": 0.25, "formation_energy_eV_per_atom": -0.625, "structure_is_from": "the Materials Project"}], "energy_above_that_mixture_meV_per_atom": -27}, "measured": ["Measured: band gap 0 eV (metallic, no gap)."], "structure": {"cell": {"a": 7.102, "b": 3.916, "c": 5.408}, "sites": [["Zr", "4c", 0.1773, 0.25, 0.1314], ["Ge", "4c", 0.0476, 0.25, 0.6532]], "relaxed_in": "r²SCAN", "before_relaxation": {"source": "a calculated one from the Materials Project", "space_group": "Pnma", "cell": {"a": 7.096, "b": 3.915, "c": 5.413}, "sites": [["Zr", "4c", 0.1761, 0.25, 0.1309], ["Ge", "4c", 0.0483, 0.25, 0.6522]]}}, "notes_on_the_results": {"notes": ["Another structure of this formula, one built by analogy with a form of ZrSi, in space group Cmcm, lies 13 meV per atom above the crystal.", "The relaxed crystal is itself among the listed phases, one from the Materials Project, and the Materials Project or the COD lists a sample in its space group.", "No lower state came from starting with parallel spins.", "It has no gap, as the valence and conduction bands overlap, by at least 0.61 eV."]}, "run_times": {"relaxation_and_ground_state": ["r²SCAN single point, 5 runs (8 atoms): from 12 s (210 k-points, light settings) to 60 s (210 k-points, spin-polarised, light settings) on 4 vCPUs, summing to 3.0 min.", "r²SCAN relaxation (8 atoms, 120 k-points, 7 steps): 61 s on 4 vCPUs (Intel Xeon).", "r²SCAN relaxation (8 atoms, 240 k-points, 5 steps): 30 s on 16 vCPUs (AMD EPYC).", "r²SCAN single point with band energies, 2 runs (8 atoms, 280 k-points): 15 s (bands at 270 k-points) and 31 s (bands at 797 k-points) on 16 vCPUs (AMD EPYC).", "r²SCAN single point with band energies, 2 runs (8 atoms, 280 k-points, bands at 25 k-points): 15 to 24 s each on 4 vCPUs.", "Together these used 39 vCPU-minutes."]}}